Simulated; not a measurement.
{"formula": "C10H16N4O2", "space_group": "P-1", "property": "effective masses", "method": {"name": "r²SCAN+rVV10 without spin–orbit coupling or phonons, as the bare bands' conductivity masses, averaged over each edge's carriers at 300 K", "program": "The DFT code and BoltzTraP2 26.3.1"}, "notes": ["A carrier's mass is the harmonic mean over directions.", "The distance to the next band is the least at one k-point, among the states within 0.1 eV of the edge.", "A density-of-states mass gives the effective density of states at 300 K, and can lie under the conductivity mass where a band isn't parabolic.", "Values are capped at 50 mₑ. A heavier mass is only rough, and the interpolation's noise can make it far too light.", "Coordinates of k are in the reciprocal axes of the conventional cell.", "The remaining notes are on the crystal's structure and ground state.", "In a crystal of molecules, the gap in r²SCAN+rVV10 was typically 35 to 45% narrower than by G₀W₀ in our tests."], "values": {"electron_mass_mₑ": 28, "electron_masses_by_direction_mₑ": {"at 9° from [101]": 14, "at 20° from the normal to the ac plane": 44, "at 19° from [10−1]": "over 50"}, "electron_density_of_states_mass_mₑ": 14, "effective_density_of_conduction_states_at_300_K_per_cm3": 1.3e+21, "conduction_bottom_at": "zone-boundary point k = (0, 0.5, −0.5)", "distance_to_the_next_conduction_band_eV": 0.04, "hole_mass_mₑ": 14, "hole_masses_by_direction_mₑ": {"at 8° from a": 6.2, "at 18° from b": 24, "at 18° from the normal to the ab plane": "over 50"}, "hole_density_of_states_mass_mₑ": 11, "effective_density_of_valence_states_at_300_K_per_cm3": 9.2e+20, "valence_top_at": "zone-boundary point k = (0.5, −0.5, 0)", "distance_to_the_next_valence_band_eV": 0.06}, "structure": {"cell": {"a": 7.247, "b": 8.578, "c": 8.578, "alpha": 93.16, "beta": 101.66, "gamma": 101.08}, "sites": [["C", "2i", 0.061, 0.3716, 0.1837], ["C", "2i", 0.0797, 0.1614, 0.696], ["C", "2i", 0.1718, 0.8209, 0.0005], ["C", "2i", 0.1629, 0.2128, 0.5533], ["C", "2i", 0.2479, 0.0746, 0.9437], ["C", "2i", 0.2659, 0.3877, 0.5854], ["C", "2i", 0.34, 0.3509, 0.8805], ["C", "2i", 0.3821, 0.9983, 0.1792], ["C", "2i", 0.4035, 0.8134, 0.6209], ["C", "2i", 0.4215, 0.4101, 0.7386], ["H", "2i", 0.013, 0.6394, 0.7175], ["H", "2i", 0.0269, 0.7677, 0.2869], ["H", "2i", 0.008, 0.0365, 0.6796], ["H", "2i", 0.0453, 0.193, 0.4476], ["H", "2i", 0.1305, 0.4952, 0.1803], ["H", "2i", 0.1654, 0.2944, 0.1958], ["H", "2i", 0.1605, 0.4615, 0.598], ["H", "2i", 0.2459, 0.428, 0.9129], ["H", "2i", 0.2641, 0.1381, 0.5324], ["H", "2i", 0.3288, 0.4279, 0.485], ["H", "2i", 0.3075, 0.7712, 0.6994], ["H", "2i", 0.3237, 0.8189, 0.5001], ["H", "2i", 0.4555, 0.3523, 0.9836], ["H", "2i", 0.4921, 0.5357, 0.7695], ["H", "2i", 0.4685, 0.6567, 0.278], ["H", "2i", 0.4951, 0.2652, 0.3814], ["O", "2i", 0.0754, 0.6696, 0.966], ["O", "2i", 0.4952, 0.0263, 0.3256], ["N", "2i", 0.1428, 0.9253, 0.8952], ["N", "2i", 0.2286, 0.1878, 0.8427], ["N", "2i", 0.2892, 0.8467, 0.1444], ["N", "2i", 0.3712, 0.1168, 0.0877]], "relaxed_in": "r²SCAN+rVV10", "starting_structure": "a measured one from the Crystallography Open Database"}, "ground_state": {"method": "r²SCAN+rVV10", "program": "dft", "energy_above_hull_meV_per_atom": 167, "magnetic_order": "none"}, "notes_on_the_results": {"notes": ["Electrons, whose edge lies at the zone-boundary point k = (0, 0.5, −0.5): 14.4 mₑ at 9° from [101], 44.3 at 20° from the normal to the ac plane and 60 at 19° from [10−1], with a harmonic mean of 27.6. Their density-of-states mass, with all bands and valleys, is 13.7 mₑ. At the edge's own wavevector, the next band lies 0.07 eV higher. Among the states within 0.1 eV of the edge, that vertical distance falls to about 0.04 eV.", "Holes, whose edge lies at the zone-boundary point k = (0.5, −0.5, 0): 6.24 mₑ at 8° from a, 23.7 at 18° from b and 90 at 18° from the normal to the ab plane, with a harmonic mean of 14.1. Their density-of-states mass, with all bands and valleys, is 11.0 mₑ. At the edge's own wavevector, the next band lies 0.33 eV lower. Among the states within 0.1 eV of the edge, that vertical distance falls to about 0.06 eV.", "The remaining notes are on the crystal's structure and ground state.", "Its volume ends 6% smaller than in the measured structure from which it began. The calculation leaves out thermal and zero-point expansion.", "Another structure of this formula, a measured one (COD 2234419) in space group P-1 too, made of separate C₅H₈ON₂ molecules, lies 13 meV per atom below the crystal."], "on_the_method": {"known_error": "We have no test on crystals of molecules or on bands as narrow as its electrons' and holes', whose masses depend strongly on the functional, and whose real carriers often hop as small polarons."}}, "run_times": {"this_property": ["r²SCAN+rVV10 single point with band energies, 6 runs (64 atoms, 24 k-points): from 15 s (bands at 58 k-points) to 70 s (bands at 320 k-points) on 16 vCPUs, summing to 3.5 min.", "BoltzTraP2, band interpolation and Boltzmann transport (64 atoms, 6 bands, 343 irreducible k-points): 3 s on 4 vCPUs (AMD EPYC).", "Together these used 57 vCPU-minutes."]}}